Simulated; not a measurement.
{"formula": "Ag7ZnF12", "space_group": "R-3", "property": "electric field gradients and quadrupole couplings", "method": {"name": "r²SCAN", "program": "dft", "known_error": "In our tests on 74 crystals, none a known magnet or with a U, 83 quadrupole couplings lay typically 10% from the measured ones, but small ones can be far off, and in four salts with nearly degenerate d orbitals Fe's Mössbauer splittings were mostly 1.6 to 3 times too large."}, "notes": ["The gradients are for atoms at rest. Vzz is the tensor's principal value of largest size. A coupling is the size of eQVzz/h, for the isotope's tabulated quadrupole moment Q (Stone, IAEA, INDC(NDS)-0833, 2021). A site's number counts its element's sites in the structure's order.", "The gradients are those of the magnetic state, whose order, uneven filling of the orbitals or slight distortion can give a site a gradient or an asymmetry that the structure's symmetry forbids. Where it makes a site's atoms differ, the largest is given. An NQR line leaves out the hyperfine field of that order, which would split it.", "The remaining notes are on the crystal's structure and ground state.", "Without a U, r²SCAN can turn an insulating oxide or halide with moments into a metal.", "r²SCAN can give a metal moments that are too large, or that the real one lacks, and can choose the wrong order."], "caution": "Some of these results are doubtful; see the notes after them.", "structure": {"cell": {"a": 15.496, "c": 5.872}, "sites": [["Ag", "3a", 0, 0, 0], ["Ag", "18f", 0.0764, 0.246, 0.5065], ["Zn", "3b", 0, 0, 0.5], ["F", "18f", 0.0463, 0.603, 0.0212], ["F", "18f", 0.0461, 0.9235, 0.6989]], "relaxed_in": "r²SCAN", "starting_structure": "a calculated one from the Alexandria database"}, "values": {"sites": {"Ag1": {"Vzz_1e21_V_per_m2": -2.86, "asymmetry": 0.0}, "Ag2": {"Vzz_1e21_V_per_m2": 2.16, "asymmetry": 0.61}, "Zn": {"Vzz_1e21_V_per_m2": 0.53, "asymmetry": 0.0, "Vzz_axis": "along c", "isotope": "67Zn", "quadrupole_coupling_size_MHz": 1.57, "highest_NQR_line_MHz": 0.472}, "F1": {"Vzz_1e21_V_per_m2": -10.3, "asymmetry": 0.9}, "F2": {"Vzz_1e21_V_per_m2": 6.21, "asymmetry": 0.67}}}, "ground_state": {"method": "r²SCAN", "program": "dft", "energy_above_hull_meV_per_atom": 94, "magnetic_order": "ferromagnetic"}, "notes_on_the_results": {"notes": ["At Ag1, Ag2, F1 and F2, a coarser mesh of k-points may change the gradient by up to a quarter, or by 0.04 × 10²¹ V/m² where it is small.", "Where the asymmetry is near 1, Vzz's sign and axis say little.", "The remaining notes are on the crystal's structure and ground state.", "The ground state's Fermi level lies about 0.6 eV below a gap of about 1.4 eV, with 3 holes between them for every 20 atoms."]}, "run_times": {"this_property": ["r²SCAN single point with electric field gradients, 2 runs (20 atoms, spin-polarised): 57 s (250 k-points) and 2.1 min (625 k-points) on 16 vCPUs (AMD EPYC)."]}}